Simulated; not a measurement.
{"step": "Ni(CO)4* → Ni(CO)3* + CO*", "face": "NiSi(010)", "about": "Part of a network of reactions for the thermal atomic layer deposition of NiSi on itself. The slab was cut from the crystal at rev-vdW-DF2's lattice (a = 5.156, b = 3.364, c = 5.600 Å), and is 6.7 Å thick, with its lowest 40% of atoms held and Ni and Si outermost. In rev-vdW-DF2 its surface energy is 16% above that of the lowest face that was tried, (111), at chemical potentials midway between those of the film's equilibria with its two neighbouring solids. In rev-vdW-DF2's tests of this slab with Cl, CO and an adatom, a finer k-mesh than the energies' moved an energy of adsorption by up to 0.01 eV (0.9%), a wider cell (where the site was the same) by 0.05 eV (3.9%), and more held layers by 0.03 eV (2.3%), where the percentages are of those energies' mean size. Large adsorbates in the wide cell also shift the top atoms sideways, by up to 0.5 Å, which those tests don't cover. ", "method": "Plane-wave PAW DFT in our DFT code. rev-vdW-DF2 made the structures and vibrations, from starts that learned potentials proposed, and r²SCAN+rVV10, optB88-vdW and RPBE are single points on those structures. optB88-vdW is close kin to rev-vdW-DF2, so their agreement shows little, and RPBE has no dispersion, so it binds large fragments too weakly. A star marks what is adsorbed. Each fragment is alone in its cell on a clean face, where a film that grows is crowded and rough. Energies are electronic, with no zero-point energy unless they say so. The slab is Ni40Si40, with its lowest 32 atoms held, in a cell of 1.16 nm² by 25 Å, with a dipole correction. Its k-mesh is 2×2 shifted for structures and 3×3 shifted for energies, which are extrapolated from a Gaussian smearing of 0.2 eV. Each energy had a search for lower electronic states. rev-vdW-DF2's also tested for a magnet, and the other methods have spin only where it found one. Wavenumbers are with the slab held still, so by the reduced mass the stretch of a bond to one of its atoms is too low, by up to about half where that atom is much the lighter. Reactants and products are each at their lowest found, and apart, from runs that aren't among those timed here. For a metal complex that any cycle doses, a whole silane, H2, O2, O3 and N2O, that is only among the forms in which it lands from the gas. Free molecules and solids were relaxed in rev-vdW-DF2 too, in cells and meshes of their own, and each method has one cutoff for them and the slab. Atoms count as bonded within 1.22 times the sum of their covalent radii plus 0.1 Å, and hollows of different stacking aren't told apart.", "search": "The learned potential PET-MAD began 18 scans and 40 guesses with the bonds half made, and refined the lowest, which it also tried at 24 other places. Another learned potential climbed from 32 copies of the lowest tops. DFT tried 5 of the lowest paths, and a lower one may exist. Moves between sites and conformers are taken to be faster than the step. One calculator jumped between all these structures, which is the likely cause of any warning on its trajectory's energy.", "known_errors": ["Against 15 barriers of small molecules on Ru, Rh, Ir and NiAl, derived from measurements (three are those of functionals that match molecular beams, one of them RPBE), the mean absolute error was 0.41 eV (46% of the mean size) in rev-vdW-DF2, 0.50 (55%) in r²SCAN+rVV10, 0.35 (39%) in optB88-vdW and 0.16 (18%) in RPBE. On average rev-vdW-DF2 put the 7 from the gas 0.56 eV (77%) too low, the 5 splittings on the surface 0.29 eV (31%) too low and the 3 recombinations 0.28 eV (22%) too high. In rev-vdW-DF2, 29 differences between them of over 0.2 eV (0.87 on average) were 58% off, and 86% had the right sign. So rev-vdW-DF2 missed our pass mark (0.2 eV and 25%, with differences under 50% off and 85% right in sign). RPBE met it. Trends between faces are barely tested. No measured case had a halogen, a precursor or a large ligand, or was on Mo or a silicide.", "In all 26 whole reactions that were checked against tabulated enthalpies (of metal halides, carbonyls and RuO₄), all four methods put the way from the gaseous precursor to the film too far uphill, by a mean 1.6 to 1.9 eV a molecule (47% to 57% of the mean size). Their spread doesn't show this error, and how it's shared among the steps is unknown.", "A random 162 steps were searched again on PET-MAD alone, about three times as hard and from another seed. In rev-vdW-DF2 its top was over 0.1 eV lower (about 14% of a typical barrier) in 24, and that much higher in 11. Only 10 of the lower ones were converged saddles that lead to the products, and those were at most 0.5 eV lower.", "As a test of the program alone, VASP made r²SCAN+rVV10 single points on the same structures for 1099 steps of smaller fragments without spin. Its barriers differed from our DFT code's by a mean 0.004 eV (0.6% of their mean size), and by at most 0.03."], "outcome": "The top is a saddle that was converged on DFT's forces, with a negative curvature along its mode. DFT relaxations from its two sides gave the structures before and after it. Those could stop at 0.05 eV/Å, so either may be a shelf and no true minimum.", "top_above_the_reactants_eV": {"rev-vdW-DF2": 0.24, "r²SCAN+rVV10": 0.27, "optB88-vdW": 0.2, "RPBE": 0.18, "range": "0.09 eV, 40% of their mean size (0.07 eV without RPBE)"}, "top_above_the_free_molecule_eV": {"rev-vdW-DF2": -1.33, "r²SCAN+rVV10": -1.67, "optB88-vdW": -1.28, "RPBE": 0.19, "range": "1.86 eV, 166% of their mean size (0.39 eV without RPBE)", "signs": "differ, but only by RPBE's"}, "reaction_energy_eV": {"rev-vdW-DF2": -0.8, "r²SCAN+rVV10": -0.78, "optB88-vdW": -0.82, "RPBE": -1.05, "range": "0.27 eV, 31% of their mean size (0.04 eV without RPBE)", "signs": "agree"}, "rates": {"about": "By transition-state theory, at kT/h over the highest in free energy of the top and the two sides, with no tunnelling, diffusion or count of equivalent paths. Where two fragments meet, a constant is per site, and is to be multiplied by both coverages. The adsorbate's atoms vibrate harmonically on a rigid slab, with imaginary modes and those under 50 cm⁻¹ raised to that, which understates the entropy of what is loosely bound.", "°C": [200, 300, 400], "forward": {"rev-vdW-DF2_zero_point_change_to_the_top_eV": 0.0, "rev-vdW-DF2_prefactor_over_the_top_at_300_°C_per_s": "5.0e+12", "log10_rate_constant_per_s": {"rev-vdW-DF2": [10.1, 10.6, 10.9], "r²SCAN+rVV10": [9.8, 10.3, 10.7], "optB88-vdW": [10.5, 10.9, 11.2], "RPBE": [10.7, 11.1, 11.3], "range": [0.9, 0.8, 0.6], "range_without_RPBE": [0.7, 0.6, 0.5]}}, "backward": {"rev-vdW-DF2_zero_point_change_to_the_top_eV": -0.01, "rev-vdW-DF2_prefactor_over_the_top_at_300_°C_per_s": "4.0e+11", "log10_rate_constant_per_s": {"rev-vdW-DF2": [0.7, 2.6, 3.9], "r²SCAN+rVV10": [0.6, 2.5, 3.8], "optB88-vdW": [0.9, 2.7, 4.0], "RPBE": [-1.3, 0.9, 2.5], "range": [2.2, 1.8, 1.5], "range_without_RPBE": [0.3, 0.2, 0.2]}}, "from_the_gas": {"about": "Of an ideal gas that is trapped at every collision, and then either leaves or takes this step, on 15 sites a nm².", "collisions_per_site_and_s_at_10_Pa": [6200.0, 5600.0, 5200.0], "log10_chance_per_collision": {"rev-vdW-DF2": [0.0, 0.0, 0.0], "r²SCAN+rVV10": [0.0, 0.0, 0.0], "optB88-vdW": [0.0, 0.0, 0.0], "RPBE": [-8.1, -7.7, -7.4], "range": [8.1, 7.7, 7.4], "range_without_RPBE": [0.0, 0.0, 0.0]}}}, "in_rev-vdW-DF2": {"apart": {"Ni(CO)4*": "Ni to 2 Ni and 1 Si; C to 1 Si; C to 1 Ni and 2 Si; O to 1 Si; C to 1 Ni", "Ni(CO)3*": "Ni to 1 Ni and 2 Si; C to 1 Si; C to 1 Ni", "CO*": "C to 1 Ni"}, "along_the_path": {"before": {"eV_against_the_top_on_the_structures_mesh": 0.0, "parting_Ni1–C2_Å": 2.07, "bonded": "Ni to 2 Ni; C to 1 Ni; C to 1 Si; C to 1 Ni and 1 Si; O to 1 Si"}, "top": {"eV_against_the_top_on_the_structures_mesh": 0.0, "parting_Ni1–C2_Å": 2.12, "bonded": "Ni to 2 Ni and 1 Si; C to 1 Ni; C to 1 Si; C to 1 Ni and 1 Si; O to 1 Si"}, "after": {"eV_against_the_top_on_the_structures_mesh": -0.13, "parting_Ni1–C2_Å": 2.84, "bonded": "Ni to 1 Ni; C to 1 Ni; C to 1 Ni and 1 Si; O to 1 Si"}}, "at_the_top": {"bonds_to_the_slab_Å": {"Ni1–Ni(s)": [2.35, 2.75], "Ni1–Si(s)": [2.86], "C2–Ni(s)": [1.86], "C6–Si(s)": [2.21], "C8–Si(s)": [1.86], "C8–Ni(s)": [1.94], "O9–Si(s)": [1.74]}, "own_bonds_Å": {"Ni1–C2": 2.12, "C2–O3": 1.17, "Ni1–C4": 1.77, "C4–O5": 1.15, "Ni1–C6": 1.89, "C6–O7": 1.17, "Ni1–C8": 2.03, "C8–O9": 1.35}, "bader_charge_e": -1.93, "bader_charges_e": {"Ni1": 0.52, "C2": 0.8, "O3": -1.09, "C4": 1.01, "O5": -1.08, "C6": 0.65, "O7": -1.07, "C8": -0.36, "O9": -1.31}, "work_function_eV": {"clean": 5.01, "with_it": 5.26}, "d_band_centre_of_the_bonded_atoms_when_clean_eV": -1.77, "largest_move_of_a_slab_atom_Å": 0.27, "wavenumbers_cm-1": "37i 40 46 55 61 94 115 163 181 224 261 292 343 360 386 392 396 413 434 466 498 509 612 1047 1837 1892 2063", "structure_Å": "Ni1 0.00 0.00 1.94; C2 -0.42 -2.08 2.04; O3 -0.50 -2.63 3.06; C4 0.56 0.33 3.59; O5 0.97 0.57 4.63; C6 -1.77 0.64 2.07; O7 -2.64 0.91 2.80; C8 1.83 0.15 1.07; O9 2.87 0.96 1.39; Si(s) -1.60 1.31 -0.03; Ni(s) -0.29 -2.09 0.19; Ni(s) 0.50 0.48 -0.31; Si(s) 1.93 -1.39 0.04; Si(s) 3.87 1.38 0.04"}}, "doubts": ["Some of these results are doubtful; see the notes after them."], "notes_on_the_results": {"doubts": ["On PET-MAD the molecule broke as it landed in 35 of 112 tries, so it probably also has a faster way to split than this one."]}, "run_times": ["a search for a fragment's poses with the learned potential PET-MAD (89 atoms): 2,335 s on 16 vCPUs (Intel Xeon).", "a search for a step's saddles with the learned potential PET-MAD (89 atoms): 1,433 s on 16 vCPUs (AMD EPYC).", "rev-vdW-DF2 search for a saddle and its ends in our DFT code, with the learned potential PET-MAD choosing the steps, 4 runs (89 atoms): 371 to 4,835 s each on 16 vCPUs (AMD EPYC, Intel Xeon).", "rev-vdW-DF2 relaxation of a slab in our DFT code (80 atoms): 40 s on 16 vCPUs (Intel Xeon).", "rev-vdW-DF2 single point on a slab in our DFT code, with a search for lower electronic states, 3 runs (80 to 89 atoms): 38 to 545 s each on 16 vCPUs (AMD EPYC, Intel Xeon).", "r²SCAN+rVV10 single point on a slab in our DFT code, with a search for lower electronic states, 2 runs (80 to 89 atoms): 232 to 477 s each on 16 vCPUs (Intel Xeon).", "optB88-vdW single point on a slab in our DFT code, with a search for lower electronic states, 2 runs (80 to 89 atoms): 35 to 51 s each on 16 vCPUs (AMD EPYC).", "RPBE single point on a slab in our DFT code, with a search for lower electronic states, 2 runs (80 to 89 atoms): 28 to 53 s each on 16 vCPUs (AMD EPYC).", "searches for saddles and their ends with a learned potential, and not DFT (89 atoms): 48 s on one shared H100.", "rev-vdW-DF2 force constants of an adsorbate by finite differences in our DFT code, 2 runs (89 atoms): 314 to 876 s each on 16 vCPUs (AMD EPYC, Intel Xeon)."]}